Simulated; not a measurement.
{"formula": "Ta2MoSe6", "space_group": "C2/m", "property": "optical response and colour of a metal", "method": {"name": "r²SCAN+rVV10", "program": "dft", "known_error": "In our tests on 21 metals, its reflectance near 633 nm missed the measured one by 4 percentage points in the median, but by 19 to 28 in copper, TiN and AuAl₂, and in an earlier test by 38 in VN."}, "notes": ["The spectrum is that of independent particles, without local fields or spin–orbit coupling. The free electrons' damping isn't calculated, but taken as 0.1 eV. The transitions between bands are smeared by 0.1 eV, and their lifetimes, which would smooth peaks and dips, are left out.", "A reflectance is a flat surface's at normal incidence, and the colour is that of its mirror reflection in daylight. They and ε are means over polarisations. The film is free-standing and has that mean ε, and the sunlight is AM1.5G. The sphere is far smaller than the wavelength, and a value for a range is a mean over photon energy.", "Local fields would change ε most for light polarised perpendicular to its layers.", "The lowest plasmon is taken as the first energy at which ε₁ rises through zero with an ε₂ under 2, or under 5 if that zero is sharp. The strongest peak of energy loss can lie far higher. Over 8 eV ε₁ often grazes zero, so the plasmon can be many eV wide, and another zero could have counted. Its energy hasn't been tested against measurement."], "values": {"unscreened_plasma_energy_of_free_electrons_eV": 1.68, "least_unscreened_plasma_energy_over_polarisations_eV": 0.89, "polarisation_of_plasmon_and_onset": "in the direction in which the crystal conducts best", "lowest_plasmon_eV": 21.01, "interband_onset_eV": null, "reflectance_percent": {"450 nm": 35, "550 nm": 39, "633 nm": 35, "650 nm": 34}, "permittivity_at_633_nm": {"ε1": 12, "ε2": 7.2}, "interband_ε2": {"0.5 eV": 25, "0.75 eV": 10, "1 eV": 8.5, "1.25 eV": 5.3, "1.5 eV": 5.6, "2 eV": 7.9, "3 eV": 8.0, "5 eV": 11}, "colour_CIELAB": {"L*": 68, "a*": -4, "b*": 3, "C*": 5}, "sunlight_absorbed_by_an_opaque_piece_percent": 63, "daylight_through_a_10_nm_film_percent": 36, "width_of_hyperbolic_range_eV": 0.01, "absorption_of_a_small_sphere_in_water_um2_per_um3": {"400 to 700 nm": 11, "700 to 1350 nm": 5.6}, "mean_interband_ε2_from_800_to_2500_nm": 9.0}, "structure": {"cell": {"a": 16.447, "b": 3.451, "c": 7.513, "beta": 111.26}, "sites": [["Ta", "4i", 0.3527, 0, 0.7082], ["Mo", "2a", 0, 0, 0], ["Se", "4i", 0.1681, 0, 0.0647], ["Se", "4i", 0.1734, 0, 0.567], ["Se", "4i", 0.4912, 0, 0.2504]], "relaxed_in": "r²SCAN+rVV10", "starting_structure": "a calculated one from the Alexandria database"}, "ground_state": {"method": "r²SCAN+rVV10", "program": "dft", "energy_above_hull_meV_per_atom": 50, "magnetic_order": "none"}, "notes_on_the_results": {"notes": ["The free electrons' plasma energy is 1.68 eV (2.5 along b, 1.3 perpendicular to the ab plane and 0.9 along a). The plasmon is given for light polarised in the direction in which the crystal conducts best. That polarisation's ε₁ first rises through zero at 1.32 eV, but with an ε₂ of 7.8 that is too damped to count as a plasmon. The lowest zero that is sharp, or has little loss, is the plasmon at 21.01 eV.", "Up to 8 eV, the mean ε₂ of the transitions between bands has local peaks of 12 at 2.4 eV and 12 at 5.2 eV. For light polarised in the direction in which the crystal conducts best, the ε₂ of the transitions between bands is already over 1 at 0.3 eV, the lowest energy that is looked at, so no onset is given. A clear window, in which it stays under 1 just above the plasmon, is looked for only where the plasmon lies under 5 eV.", "At 633 nm, by axis, ε is 8.0 + 9.3i along b, 10 + 2.8i at 30° from a and 18 + 9.5i at 51° from c. Depending on the polarisation, the reflectance runs from 28 to 42%, a contrast of 14 points.", "Between 0.5 and 5 eV, a small sphere of it in water absorbs with its most prominent peak at 1.25 eV, where its cross-section for each volume is 7.1 μm² per μm³ and ε is −2.1 + 8.2i for the polarisation that absorbs most. By 5 eV that cross-section has risen further, to 33. The sphere's plasmon needs ε₁ near −3.5 and a small ε₂.", "From 5.35 eV to 8 eV, the highest that is looked at, ε₁ is negative for one polarisation and positive for another, and that is the widest of several such stretches. But to count as hyperbolic it has to be larger in size than ε₂ in both, and no such range is 0.05 eV wide. Within that stretch it comes nearest at 6.11 eV, where ε is −2.2 + 7.9i at 43° from a and 2.5 + 8.9i at 21° from c."]}, "run_times": {"this_property": ["r²SCAN+rVV10 single point with independent-particle optics (9 atoms, 405 k-points, 141 bands, k·p interpolation between the k-points): 47 s on 16 vCPUs (AMD EPYC)."]}}